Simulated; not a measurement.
{"material": "amorphous SiO₂/largely crystalline HfO₂ with an oxide layer of 75% Zr and 25% Nd", "family": "dipole layers between amorphous silica and largely crystalline hafnia", "design": {"dopant": "Zr", "codopant": "Nd", "share": 25}, "added_cations_1e14_per_cm2": {"Nd": 1.81, "Zr": 5.44}, "method": "Learned potentials made this structure. NEP89 quenched the two films, and PET-MAD relaxed them, and then, with every mass set to 25 u, melted the middle of the stack at 5000 K, held it at 3200 K for 4.5 ps, cooled it to 1400 K in 9 ps and then to 100 K, and relaxed it. r²SCAN in our DFT code at 500 eV (PAW, Γ point, dipole correction) then relaxed it for up to 12 steps, towards 0.12 eV/Å. Atoms tagged 0 stayed where the potentials put them, and those tagged 2 moved as one body. The undoped stacks' and crystalline oxides' values were calculated beforehand in our DFT code, with the same PAW files. A threshold shift is the vacuum step of a blank, which is the same stack with a layer of HfO₂, less this stack's. The learned potential is poor for open 4f shells, so it melted La in place of Nd, and only the DFT relaxation tells the two apart. There Nd is trivalent, with its 4f electrons held in the core, so their levels are left out of the gap.", "check_against_measurements": "This method missed its check: for six elements, differences between mean shifts were 0.32 V off, where 0.25 was allowed and predicting no change gives 0.44. That supports a large change's direction, and not its size. The other quantities are unchecked. No measured shift was compared for Nd. No measured shift was compared for Zr.", "limits": "There is no silicon channel, gate metal or fixed charge, and the layer was put at the interface by hand. The potentials have no explicit long-range electrostatics. PET-MAD's energies favour large dipoles more than r²SCAN's do, so it probably exaggerates differences between layers. The slab's free faces can set its gap. The melt's height is fixed by an assumed volume for each oxide, which the added thickness mostly repeats.", "note": "This is one small glass. Its step scatters from glass to glass by 0.6 to 1.2 V, depending on the layer, so only the mean of many is a prediction. A state's shares are as our DFT code divides it among the atoms, and another division would give other shares.", "caution": "Some of these results are doubtful; see the notes after them.", "zero_of_the_shifts": "The blank only adds HfO₂ to HfO₂, which should shift nothing, yet its vacuum step lies 0.26 ± 0.05 V from that of the stack with no layer, for an unknown cause. So the zero of these shifts is unsure by about that much, and those from the blank were mostly more negative than the measured ones. This layer's mean shift is negative from the blank and positive from the stack with no layer, so the calculation doesn't show which way it moves a threshold.", "threshold_shift_of_all_cells_V": {"mean": -0.208, "standard_error": 0.073, "cells": 128, "mean_from_the_stack_with_no_layer": 0.056}, "r2SCAN": {"vacuum_step_hafnia_less_silica_eV": -0.521, "slab_gap_eV": 3.892, "highest_filled_state_shares": {"Si": 0.0, "O": 0.95, "Hf": 0.05, "Zr": 0.0, "Nd": 0.0}, "lowest_empty_state_shares": {"Si": 0.01, "O": 0.32, "Hf": 0.1, "Zr": 0.56, "Nd": 0.01}, "threshold_shift_V": -1.411, "largest_force_left_eV_per_angstrom": 0.085, "dopants": {"Nd": {"effective_coordination_number": 5.45, "oxygen_bond_angstrom": 2.426, "share_of_its_oxygens_on_Si": 0.25, "share_of_its_oxygens_on_Hf": 0.75}, "Zr": {"effective_coordination_number": 4.98, "oxygen_bond_angstrom": 2.082, "share_of_its_oxygens_on_Si": 0.36, "share_of_its_oxygens_on_Hf": 0.79}}, "Si_O_Si_bridges": 40, "oxygens_on_one_Si": 16, "O_O_bonds": 0}, "structure_from_the_learned_potentials": {"cell_angstrom": [10.5, 10.5, 29.0], "elements": "Si O O O O Si Si O O O Si O Si O O Si Si O Si Si O O O O O O O Si O O Si O O O O O O O Si O Si Si O O Si O Si O O O O Si O O O O Si O O O Si O O Si O O Si O O Si Si Si O Hf Hf O O O O O O O O Hf O Hf O O O O O Hf O Hf O Hf O O O O O Hf Hf O O Hf Hf O O O O O Hf Hf O O O O Hf Hf O O O O Hf Hf O O O O Hf Hf O O Hf Hf O Hf Hf O O O Hf O O O Zr O Zr O Zr O O O Zr O O O O Nd Zr Zr Nd O O O O", "tags": "00000101101101110010101010110010110000110110010101101101111000011010010022122212111111222121212112212111221211122211112212211211122222211221221111111111111111111111111", "positions_angstrom": [[2.89, 8.423, 5.615], [7.888, 6.806, 5.963], [8.286, 2.009, 6.941], [9.665, 8.575, 5.467], [4.387, 8.602, 5.04], [3.962, 8.485, 16.575], [6.776, 9.222, 8.496], [4.304, 3.384, 9.686], [0.7, 2.396, 10.687], [8.072, 8.752, 7.633], [0.083, 8.73, 10.909], [10.283, 4.871, 10.135], [1.938, 3.24, 6.682], [8.838, 1.36, 10.682], [7.269, 8.908, 14.409], [9.478, 6.156, 9.592], [1.843, 8.073, 8.156], [3.144, 2.26, 6.202], [7.422, 6.567, 11.879], [1.388, 6.0, 6.157], [6.342, 2.08, 10.396], [4.971, 0.527, 5.45], [1.292, 8.23, 11.826], [1.742, 9.541, 5.258], [9.286, 8.88, 11.84], [8.966, 5.626, 8.151], [8.169, 6.416, 10.464], [0.435, 0.515, 15.501], [0.643, 9.047, 7.615], [0.4, 2.81, 6.378], [10.304, 1.19, 10.057], [2.182, 4.626, 5.919], [4.243, 6.784, 11.189], [3.004, 9.8, 13.664], [7.006, 9.18, 5.205], [5.868, 2.868, 5.894], [1.496, 6.551, 7.688], [10.315, 5.756, 5.859], [4.251, 7.164, 9.597], [6.959, 9.923, 9.891], [8.16, 8.385, 6.038], [7.468, 1.636, 11.504], [7.731, 2.787, 12.61], [10.125, 0.452, 5.987], [8.85, 5.644, 6.528], [0.675, 4.362, 12.531], [0.329, 9.528, 6.077], [2.757, 8.022, 9.536], [4.987, 1.571, 7.953], [8.445, 6.429, 13.186], [3.84, 5.738, 8.788], [9.874, 1.693, 6.959], [0.419, 10.21, 10.323], [6.907, 0.268, 12.199], [2.157, 7.042, 5.18], [4.655, 9.472, 11.433], [6.247, 9.506, 11.382], [2.318, 4.521, 10.631], [10.354, 7.566, 9.726], [5.635, 9.435, 7.37], [4.702, 1.822, 6.361], [6.578, 3.609, 8.256], [3.113, 8.473, 7.232], [0.808, 3.984, 10.99], [4.624, 9.694, 15.759], [1.97, 3.516, 8.267], [3.089, 4.353, 9.208], [10.328, 1.296, 8.444], [8.047, 4.34, 6.064], [5.591, 2.615, 9.087], [7.188, 3.207, 6.786], [5.518, 9.542, 5.756], [3.451, 2.153, 22.133], [10.45, 0.682, 23.526], [3.175, 8.352, 12.35], [6.946, 2.152, 22.137], [5.195, 4.64, 23.903], [5.201, 7.081, 23.953], [5.126, 8.593, 20.343], [5.202, 9.889, 23.899], [7.087, 0.465, 16.706], [6.639, 3.129, 18.071], [8.714, 8.862, 20.3], [3.418, 9.938, 19.839], [1.874, 0.689, 19.385], [0.208, 10.083, 19.846], [10.447, 4.68, 21.946], [10.445, 7.404, 22.14], [10.456, 9.932, 21.941], [5.672, 7.835, 9.14], [1.703, 9.887, 23.897], [2.667, 5.62, 17.102], [3.448, 4.681, 21.947], [5.225, 7.268, 18.837], [10.448, 2.155, 22.139], [6.936, 4.25, 19.733], [1.674, 8.822, 20.331], [3.448, 7.402, 22.143], [8.696, 4.64, 23.901], [9.563, 3.554, 17.786], [6.953, 7.4, 22.134], [10.459, 4.268, 19.55], [9.017, 8.46, 13.73], [6.903, 6.165, 19.063], [1.702, 1.828, 23.949], [3.451, 0.682, 23.524], [3.348, 0.772, 15.035], [8.694, 7.084, 23.96], [9.713, 6.081, 19.431], [10.006, 1.455, 16.468], [5.236, 3.528, 20.321], [3.454, 9.926, 21.942], [6.949, 5.934, 23.53], [8.697, 3.27, 22.428], [3.634, 6.154, 18.784], [6.879, 8.77, 18.459], [5.307, 7.521, 16.762], [8.708, 3.462, 20.284], [6.947, 0.684, 23.528], [8.698, 8.52, 22.425], [3.721, 8.886, 18.144], [1.696, 4.636, 23.901], [8.702, 9.893, 23.893], [8.447, 0.813, 19.165], [6.892, 10.247, 19.852], [1.698, 8.518, 22.425], [1.544, 10.059, 16.231], [10.345, 8.93, 18.29], [4.264, 4.38, 16.93], [5.196, 1.833, 23.956], [5.198, 3.272, 22.428], [5.201, 8.518, 22.426], [1.692, 7.079, 23.955], [6.949, 9.93, 21.945], [10.444, 5.932, 23.531], [8.726, 7.59, 18.694], [1.585, 3.395, 20.32], [1.699, 3.27, 22.426], [3.446, 5.932, 23.533], [5.076, 0.638, 19.645], [8.696, 1.833, 23.955], [6.95, 4.678, 21.946], [8.165, 1.981, 17.421], [1.567, 4.028, 17.834], [2.726, 7.57, 16.101], [9.777, 4.47, 14.877], [0.493, 8.18, 16.435], [2.821, 6.5, 13.364], [0.386, 3.44, 16.184], [4.407, 2.252, 14.274], [0.996, 5.712, 13.937], [7.509, 2.964, 15.582], [0.105, 7.426, 14.542], [1.397, 1.734, 14.94], [7.747, 4.229, 13.982], [6.763, 8.05, 11.916], [6.502, 5.274, 12.121], [3.978, 1.704, 16.795], [0.751, 6.44, 17.167], [3.464, 2.808, 18.976], [6.839, 9.094, 16.273], [5.362, 3.066, 15.941], [4.354, 4.799, 12.634], [1.935, 4.649, 15.304], [8.682, 7.98, 16.636], [5.83, 4.584, 14.51], [9.994, 10.009, 14.676]]}, "structure_after_r2SCAN": {"cell_angstrom": [10.5, 10.5, 29.0], "elements": "Si O O O O Si Si O O O Si O Si O O Si Si O Si Si O O O O O O O Si O O Si O O O O O O O Si O Si Si O O Si O Si O O O O Si O O O O Si O O O Si O O Si O O Si O O Si Si Si O Hf Hf O O O O O O O O Hf O Hf O O O O O Hf O Hf O Hf O O O O O Hf Hf O O Hf Hf O O O O O Hf Hf O O O O Hf Hf O O O O Hf Hf O O O O Hf Hf O O Hf Hf O Hf Hf O O O Hf O O O Zr O Zr O Zr O O O Zr O O O O Nd Zr Zr Nd O O O O", "tags": "00000101101101110010101010110010110000110110010101101101111000011010010022122212111111222121212112212111221211122211112212211211122222211221221111111111111111111111111", "positions_angstrom": [[2.89, 8.423, 5.615], [7.888, 6.806, 5.963], [8.286, 2.009, 6.941], [9.665, 8.575, 5.467], [4.387, 8.602, 5.04], [3.645, 8.614, 16.514], [6.776, 9.222, 8.496], [4.298, 3.39, 9.663], [0.677, 2.401, 10.701], [8.072, 8.752, 7.633], [-0.017, 8.736, 10.926], [10.284, 4.881, 10.138], [1.938, 3.24, 6.682], [8.807, 1.396, 10.684], [6.958, 8.9, 14.363], [9.425, 6.139, 9.612], [1.843, 8.073, 8.156], [3.144, 2.26, 6.202], [7.288, 6.535, 11.847], [1.388, 6.0, 6.157], [6.314, 2.059, 10.383], [4.971, 0.527, 5.45], [1.197, 8.197, 11.815], [1.742, 9.541, 5.258], [9.198, 8.897, 11.86], [8.966, 5.626, 8.151], [8.093, 6.311, 10.475], [0.149, 0.591, 15.476], [0.643, 9.047, 7.615], [0.4, 2.81, 6.378], [10.272, 1.202, 10.063], [2.182, 4.626, 5.919], [4.173, 6.812, 11.217], [2.82, 9.904, 13.588], [7.006, 9.18, 5.205], [5.868, 2.868, 5.894], [1.496, 6.551, 7.688], [10.315, 5.756, 5.859], [4.221, 7.179, 9.627], [6.934, 9.93, 9.884], [8.16, 8.385, 6.038], [7.431, 1.654, 11.507], [7.648, 2.808, 12.615], [10.125, 0.452, 5.987], [8.85, 5.644, 6.528], [0.663, 4.386, 12.545], [0.329, 9.528, 6.077], [2.726, 8.044, 9.544], [4.987, 1.571, 7.953], [8.271, 6.436, 13.177], [3.804, 5.752, 8.822], [9.874, 1.693, 6.959], [0.353, 10.212, 10.344], [6.879, 0.272, 12.192], [2.157, 7.042, 5.18], [4.606, 9.49, 11.437], [6.195, 9.527, 11.366], [2.316, 4.49, 10.658], [10.238, 7.576, 9.744], [5.635, 9.435, 7.37], [4.702, 1.822, 6.361], [6.578, 3.609, 8.256], [3.113, 8.473, 7.232], [0.788, 3.987, 11.009], [4.322, 9.831, 15.72], [1.97, 3.516, 8.267], [3.077, 4.351, 9.222], [10.328, 1.296, 8.444], [8.047, 4.34, 6.064], [5.583, 2.619, 9.082], [7.188, 3.207, 6.786], [5.518, 9.542, 5.756], [3.091, 2.27, 22.075], [10.09, 0.8, 23.468], [3.068, 8.411, 12.354], [6.586, 2.269, 22.079], [4.835, 4.757, 23.845], [4.841, 7.198, 23.896], [4.798, 8.727, 20.284], [4.842, 10.006, 23.841], [6.818, 0.581, 16.599], [6.353, 3.247, 17.997], [8.361, 8.976, 20.244], [3.074, 10.044, 19.787], [1.548, 0.801, 19.33], [-0.128, 10.183, 19.796], [10.087, 4.797, 21.888], [10.085, 7.521, 22.082], [10.096, 10.048, 21.884], [5.641, 7.836, 9.151], [1.343, 10.004, 23.839], [2.373, 5.734, 17.115], [3.088, 4.798, 21.889], [4.898, 7.402, 18.772], [10.088, 2.272, 22.082], [6.575, 4.369, 19.676], [1.325, 8.932, 20.266], [3.089, 7.518, 22.085], [8.336, 4.757, 23.843], [9.29, 3.651, 17.727], [6.593, 7.517, 22.076], [10.117, 4.395, 19.506], [8.741, 8.498, 13.72], [6.561, 6.282, 19.004], [1.343, 1.945, 23.891], [3.091, 0.799, 23.466], [3.084, 0.927, 14.97], [8.334, 7.201, 23.902], [9.365, 6.206, 19.374], [9.742, 1.538, 16.454], [4.876, 3.636, 20.244], [3.095, 10.043, 21.884], [6.589, 6.051, 23.472], [8.337, 3.387, 22.37], [3.306, 6.308, 18.778], [6.535, 8.906, 18.387], [4.978, 7.633, 16.693], [8.352, 3.596, 20.216], [6.588, 0.802, 23.47], [8.338, 8.637, 22.367], [3.421, 9.015, 18.083], [1.336, 4.753, 23.844], [8.342, 10.01, 23.835], [8.064, 0.929, 19.121], [6.517, 10.357, 19.806], [1.338, 8.634, 22.367], [1.258, 10.139, 16.203], [9.999, 9.039, 18.237], [3.977, 4.486, 16.97], [4.836, 1.95, 23.898], [4.838, 3.389, 22.37], [4.842, 8.635, 22.368], [1.332, 7.196, 23.897], [6.589, 10.047, 21.887], [10.084, 6.049, 23.473], [8.37, 7.703, 18.641], [1.229, 3.487, 20.264], [1.339, 3.387, 22.368], [3.086, 6.049, 23.475], [4.699, 0.774, 19.593], [8.336, 1.95, 23.897], [6.59, 4.795, 21.888], [7.887, 2.075, 17.38], [1.3, 4.118, 17.803], [2.41, 7.677, 16.073], [9.56, 4.54, 14.809], [0.206, 8.267, 16.422], [2.7, 6.578, 13.396], [0.133, 3.523, 16.152], [4.112, 2.429, 14.225], [0.816, 5.821, 13.908], [7.253, 3.058, 15.552], [-0.156, 7.488, 14.531], [1.106, 1.801, 14.881], [7.545, 4.284, 13.97], [6.725, 8.06, 11.861], [6.335, 5.27, 12.115], [3.675, 1.832, 16.73], [0.46, 6.533, 17.179], [3.108, 2.869, 18.956], [6.52, 9.206, 16.208], [5.091, 3.212, 15.961], [4.173, 4.889, 12.698], [1.68, 4.761, 15.303], [8.359, 8.062, 16.59], [5.602, 4.695, 14.53], [9.694, 10.074, 14.671]]}, "notes_on_the_results": {"known_limit": "Where our DFT code holds a lanthanide's 4f shell in the core, it uses pslibrary's PAW files with an added f projector. That projector was set by agreement with VASP, so a repeat in VASP isn't wholly independent. "}, "run_times": ["melt and quench of 2 cells with the learned potential PET-MAD, 64 runs (167 atoms): 2,151 to 5,577 s each on 4 vCPUs (AMD EPYC, Intel Xeon).", "r²SCAN relaxation in our DFT code, 128 runs (167 atoms): 138 to 775 s each on 16 vCPUs (AMD EPYC, Intel Xeon).", "HSE06 single point in our DFT code, 4 runs (167 atoms): 468 to 963 s each on 16 vCPUs (AMD EPYC, Intel Xeon)."]}